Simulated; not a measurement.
{"formula": "PbTe", "space_group": "Fm-3m", "property": "vacancy", "of": {"defect": "Te vacancy", "charge": 0}, "method": {"name": "r²SCAN+rVV10 supercell, relaxed in a fixed cell", "program": "dft", "known_error": "In 25 pure metals the vacancy's energy was 0.3 eV from the measured one on average and up to 1.1 eV off, and five vacancies other than O's in compounds with a gap were 0.2 to 1.1 eV too low; no alloy or metallic compound was checked, and of magnetic compounds only two oxides, whose O vacancies were 0.3 and 0.9 eV too high."}, "notes": ["It is in a supercell of 64 atoms that repeats every 13.0 Å.", "In the compound the chemical potential of Te is at most its element's, and wherever it is lower, the vacancy costs less by as much.", "Only the neutral defect was calculated, though in a crystal with a gap a charged one may cost less.", "The values leave out spin–orbit coupling.", "The remaining notes are on the crystal's structure and ground state.", "The ground state's two gaps alone don't show whether spin–orbit coupling has inverted the bands.", "Without spin–orbit coupling, the gap in r²SCAN+rVV10 of a compound of Pb, Bi or Po can be far wider than the real one, as it is in PbTe and Bi₂Te₃.", "With spin–orbit coupling a gap in r²SCAN+rVV10 is usually too narrow, unless the bands are inverted, so it needn't be nearer the real one than the gap without."], "caution": "Some of these results are doubtful; see the notes after them.", "structure": {"cell": {"a": 6.49}, "sites": [["Pb", "4a", 0, 0, 0], ["Te", "4b", 0.5, 0.5, 0.5]], "relaxed_in": "r²SCAN+rVV10", "starting_structure": "a calculated one from the Materials Project"}, "values": {"formation_energy_with_its_atom_put_in_its_element_eV": 2.41, "element_as": "trigonal Te (space group P3_121)", "change_of_net_moment_muB": 0.0}, "ground_state": {"method": "r²SCAN+rVV10", "program": "dft", "energy_above_hull_meV_per_atom": 0, "magnetic_order": "none"}, "notes_on_the_results": {"notes": ["With no atom moved, it would take 2.80 eV in a run without spin, and perhaps far less with spin.", "Relaxing moves the nearest atoms: 6 Pb by between 0.47 Å inwards and 0.16 Å outwards.", "The crystal's gap in r²SCAN+rVV10 is 1.02 eV, and the vacancy leaves no level deep in it, and no free electrons or holes. Its filled levels lie up to about 0.1 eV above the valence band, so any electrons that it frees lie there or lower.", "A learned potential (PET-OMat) gave DFT its first guess. It also pushed the atoms around this vacancy to look for other minima, and the lowest that it reached in that way led DFT to the form that counts. Such a search can miss a still lower one. Also relaxed: the same site from its first guess, 0.33 eV higher (its largest move is Pb's 0.12 Å and its highest filled level lies about 0.5 eV above the valence band).", "The remaining notes are on the crystal's structure and ground state.", "The crystal's relaxation began in space group Pnma with 8 atoms in the primitive cell, and ended within 0.03 Å of the higher symmetry of space group Fm-3m."]}, "run_times": {"this_property": ["The learned potential PET-OMat, relaxations of a supercell with a vacancy (63 atoms, 1 defect position): 60 s on 16 vCPUs (AMD EPYC).", "r²SCAN+rVV10 relaxation in a fixed cell, 3 runs (4 k-points): from 26 s (63 atoms, 4 steps) to 41 s (63 atoms, 6 steps) on 16 vCPUs (AMD EPYC), summing to 98 s.", "r²SCAN+rVV10 single point, 5 runs (63 atoms): from 29 s (4 k-points, spin-polarised) to 72 s (3×3×3 k-mesh) on 16 vCPUs (AMD EPYC), summing to 3.5 min.", "r²SCAN+rVV10 single point, 3 runs: from 4 s (2 atoms, 128 k-points) to 74 s (63 atoms, 4 k-points) on 4 vCPUs (AMD EPYC), summing to 83 s.", "Together these used 1.7 vCPU-hours.", "Its runs, timed or not, include those on the perfect crystal, but not any shared ones behind its element's energy."]}}